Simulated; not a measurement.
{"formula": "Li3CoH6", "space_group": "C2/m", "property": "band gap", "method": {"name": "HSE06, without phonons or spin–orbit coupling, but for the values that name the coupling", "program": "dft", "known_error": "In our tests on eight compounds of Cr, Fe, Co or Ni without moments, HSE06's gap was always wider than the measured one, by 0.5 to 2.3 eV, about as much as it lay above plain r²SCAN's."}, "notes": ["If this gap lies between the filled and the empty d levels of Co, HSE06 may overstate it, since in pyrite it sets such levels over 1 eV farther apart than GW does (Zhang and Jiang, 2021, Front. Chem. 9, 747972).", "Coordinates of k are in the reciprocal axes of the conventional cell."], "caution": "The crystal's structure or ground state is in some doubt; see the notes after the results.", "structure": {"cell": {"a": 7.988, "b": 4.626, "c": 4.647, "beta": 124.48}, "sites": [["Li", "2a", 0, 0, 0], ["Li", "4i", 0.2453, 0, 0.7333], ["Co", "2d", 0, 0.5, 0.5], ["H", "4i", 0.279, 0, 0.1895], ["H", "8j", 0.0492, 0.2695, 0.3267]], "relaxed_in": "r²SCAN", "starting_structure": "a calculated one from the Alexandria database"}, "values": {"band_gap_eV": 4.51, "gap_type": "indirect", "valence_top_at": "zone-boundary point k = (0, 0, 0.5)", "conduction_bottom_at": "zone-boundary point k = (0.5, 0.5, −0.5)", "least_direct_gap_eV": 4.96, "least_direct_gap_at": "zone-boundary point k = (0.5, 0.5, −0.5)", "band_gap_with_spin_orbit_eV": 4.48}, "ground_state": {"method": "r²SCAN", "program": "dft", "energy_above_hull_meV_per_atom": 25, "band_gap_eV": 2.91, "magnetic_order": "none"}, "notes_on_the_results": {"notes": ["The gap with spin–orbit coupling is HSE06's, less the 0.03 eV that the coupling takes from the gap in r²SCAN on this structure.", "The remaining notes are on the crystal's structure and ground state.", "The crystal lies 25 meV per atom above another structure of this formula, one from our own calculations in space group P-31c."]}, "run_times": {"this_property": ["HSE06 single point with band energies (10 atoms, 5×5×5 k-mesh, bands at 7 k-points): 9 s on 16 vCPUs (AMD EPYC).", "r²SCAN+SOC single point with band energies (10 atoms, 5×5×5 k-mesh, with a search for the band edges over many further k-points): 4 s on 16 vCPUs (AMD EPYC).", "Together these used 3.5 vCPU-minutes.", "Of these, the runs added for a study of the band edges with spin–orbit coupling (methods run: r²SCAN+SOC) used 64 vCPU-seconds.", "A calculation may also rest on runs that weren't added for it."]}}